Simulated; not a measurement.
{"formula": "RhGeS3", "space_group": "P2_1/m", "property": "relaxed structure and formation energy", "method": {"name": "r²SCAN+rVV10", "program": "dft", "known_error": "On layered crystals in our tests, it missed measured formation enthalpies by 0.08 eV per atom and volumes by 1.9% on average. Its competing phases and elements may have used one too. Put on one zero, their energies agreed within 0.13 meV per atom in nine of ten, but about one magnetic run in fifty ended in another state."}, "notes": ["A learned potential took the relaxation's first steps, and DFT finished it. No distortion of lower symmetry was looked for, except any that an order of spins or orbitals brings, so the crystal may be unstable against one.", "The hull is built from a list of measured and predicted phases of these elements, in the same method. Most of those were relaxed by a learned potential and then loosely by DFT, which in a few left the potential's cell as it was.", "In our tests the cohesive energies of 22 transition metals missed by 0.4 eV per atom on average, and a compound carries its elements' errors in proportion.", "The states at the Fermi level are averaged over about 0.1 eV.", "A label such as S1 counts that element's sites, in the structure's order.", "The formation energy is relative to fcc Rh, diamond Ge and orthorhombic S₈.", "Our list of phases has no other structure of this formula, so none was compared."], "structure": {"cell": {"a": 6.081, "b": 3.501, "c": 8.617, "beta": 90.69}, "sites": [["Rh", "2e", 0.0794, 0.25, 0.1722], ["Ge", "2e", 0.4161, 0.25, 0.8002], ["S", "2e", 0.0765, 0.25, 0.6804], ["S", "2e", 0.4049, 0.25, 0.3276], ["S", "2e", 0.7796, 0.25, 0.9883]], "relaxed_in": "r²SCAN+rVV10", "before_relaxation": {"source": "a calculated one from the Alexandria database", "space_group": "P2_1/m", "cell": {"a": 6.143, "b": 3.55, "c": 9.068, "beta": 92.47}, "sites": [["Rh", "2e", 0.0863, 0.25, 0.1658], ["Ge", "2e", 0.4079, 0.25, 0.8089], ["S", "2e", 0.0615, 0.25, 0.6946], ["S", "2e", 0.4184, 0.25, 0.3143], ["S", "2e", 0.7819, 0.25, 0.9874]]}}, "values": {"formation_energy_eV_per_atom": -0.462, "energy_above_hull_meV_per_atom": 71, "cohesive_energy_eV_per_atom": 4.28, "band_gap_eV": 0.0, "states_at_fermi_level_per_eV_per_atom": 0.33, "unenhanced_sommerfeld_coefficient_mJ_per_K2_per_mol_of_atoms": 0.78, "density_g_per_cm3": 4.92, "volume_Å3_per_atom": 18.34, "magnetic_order": "none", "dimensions_of_bonding": 2, "is_polar": false, "nearest_neighbours_Å": {"Ge–S": 2.3, "Rh–S": 2.37}, "neighbours": {"Rh": "6 S (2 at 2.37, 1 at 2.38 and 3 at 2.40 Å) [RhS₆ octahedron, angles 84 to 95°]", "Ge": "6 S (3 at 2.30 to 2.34 and 3 at 2.73 to 2.80 Å)", "S1": "1 Ge at 2.30 Å and 2 Rh at 2.37 Å", "S2": "2 Ge at 2.34 Å and 1 Rh at 2.38 Å", "S3": "3 Rh at 2.40 Å and 3 Ge (1 at 2.73 and 2 at 2.80 Å)"}, "shortest_distances_of_other_pairs_Å": {"Rh–Ge": 3.49, "Rh–Rh": 3.5, "Ge–Ge": 3.5}, "lowest_mixture_of_other_formulas": [{"formula": "GeS2", "space_group": "I-42d", "share_of_atoms": 0.45, "formation_energy_eV_per_atom": -0.399, "structure_is_from": "the Materials Project"}, {"formula": "Rh2S3", "space_group": "Pbcn", "share_of_atoms": 0.417, "formation_energy_eV_per_atom": -0.647, "structure_is_from": "the Materials Project"}, {"formula": "Rh2Ge3S3", "space_group": "R-3", "share_of_atoms": 0.133, "formation_energy_eV_per_atom": -0.626, "structure_is_from": "the Materials Project"}], "energy_above_that_mixture_meV_per_atom": 71}, "notes_on_the_results": {"notes": ["Through its 6 S, Rh shares edges with 4 Rh and 5 Ge, and corners with 3 Ge. Through its 6 S, Ge shares edges with 5 Rh and 4 Ge, and corners with 3 Rh.", "The strongest bonds, judged by their lengths, form layers, and the shortest contact between those is S–S at 3.63 Å.", "No lower state came from starting with parallel or opposed spins."]}, "run_times": {"relaxation_and_ground_state": ["The learned potential PET-MAD, first guess at the structure, which DFT may not use (10 atoms): 19 s on 4 vCPUs (AMD EPYC).", "r²SCAN+rVV10 single point, 4 runs (10 atoms): from 10 s (180 k-points, light settings) to 14 s (168 k-points, light settings) on 4 vCPUs (AMD EPYC), summing to 48 s.", "r²SCAN+rVV10 single point, 8 runs (spin-polarised, light settings): from 7 s (10 atoms, 168 k-points) to 16 s (20 atoms, 90 k-points) on 16 vCPUs (AMD EPYC), summing to 84 s.", "r²SCAN+rVV10 relaxation, 2 runs (10 atoms): 14 s (448 k-points, 3 steps) and 18 s (210 k-points, 9 steps) on 16 vCPUs (AMD EPYC).", "r²SCAN+rVV10 single point with band energies (10 atoms, 240 k-points, bands at 332 k-points): 13 s on 16 vCPUs (AMD EPYC).", "Together these used 39 vCPU-minutes."]}}